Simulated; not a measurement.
{"molecule": "GeCl2(NMe2)2", "what": "The cross section and rate for the ionisation of dichlorobis(dimethylamino)germane by electrons, with its polarisability, in the gas", "formula": "C4H12Cl2GeN2", "ligands": {"NMe2": "dimethylamido"}, "about": "Each species is calculated as one molecule in vacuum, in its lowest form found. Molecules are chosen to fill series, and some have never been made.", "series": ["The ions of MCl2(NMe2)2, in the gas", "The ions of GeCl2X2, in the gas", "The ions of GeClₙ(NMe2)2, in the gas", "The ions of GeCl₄₋ₙ(NMe2)ₙ, in the gas", "The ions of GeCl2(NMe2)ₙ, in the gas"], "method": {"structure": "The lowest form found of the neutral, a singlet, from starts that the learned potential OrbMol-v2 proposed. It was relaxed in ωB97X-D3(BJ), in PySCF.", "cross_section": "The binary-encounter-Bethe (BEB) model of Kim and Rudd (Phys. Rev. A 50, 3954), a formula with no fitted constant, on the binding and kinetic energies of Hartree–Fock orbitals from PySCF 2.15.1. Those are in def2-TZVP. The level with the largest share (72%) of the orbital that ωB97X-D3(BJ)'s ion lacks is moved to ωB97M-V's vertical ionisation energy, as is any that lies above that, and the others keep Hartree–Fock's energies, which are often too deep. The rates depend strongly on those levels, so they're rougher than the peak. It's the total over all the ions that a collision gives, but leaves out excitation followed by autoionisation. Orbitals of like energies are listed together. Atoms beyond Ne have that basis uncontracted, and SBKJC core potentials, after Huo and Kim (Chem. Phys. Lett. 319, 576). Ionisation from those cores is left out.", "on_G₀W₀'s_levels": "The same sum, on ωB97X-D3(BJ)'s orbitals in that basis, with their binding energies from PySCF's G₀W₀ (density-fitted, by analytic continuation), and with no level moved. Each estimates a band of the photoelectron spectrum, without spin–orbit coupling, though beyond about 20 eV a real band often breaks up into satellites. Levels that DFT puts deeper than 40 eV only keep DFT's energies, and are marked so. A level's make-up is Löwdin's, in the free atoms' orbitals.", "dipole_and_polarisability": "ωB97M-V without its VV10 term, in PySCF, with all electrons in x2c-TZVPPall and diffuse functions. The polarisability is the electronic part alone, from the dipole in small static fields."}, "checks_against_measurements": ["On 13 measured peak cross sections of main-group molecules (etchants, CO2 and halides of Si, Ga, Ge and Sn), BEB on Hartree–Fock's levels is off by a mean of 1.54 Å² (20.6%), and it misses the limits that were set beforehand (20% in values, 50% in their differences, and 85% of those with the right sign). Its mean signed error is -9.8%, and its largest is 3.71 Å². Its differences between related molecules are 38% off, and 10 of the 11 that are clearly not zero have the right sign. On those 13, BEB on G₀W₀'s levels is off by 22.7%, and misses the limits too. On 7 more (alcohols, oxides of nitrogen and C2H2), which are too few to judge, the two are off by 12.5% and 20.6%, or 16.1% and 19.5% with a rough value for SiMe4.", "The rates, and the cross sections away from the peak, aren't checked.", "On 240 measured photoelectron bands up to 20 eV, of 50 small closed-shell molecules with no metal (matched in order), G₀W₀ is off by a mean of 0.24 eV (1.6%) and at most 1.0 eV, which passes the limit of 3% that was set beforehand. On 58 measured first bands of closed shells, many with heavy atoms, G₀W₀ is off by a mean of 0.15 eV (1.3%) and at most 0.5 eV, which passes the limit of 3% that was set beforehand. Radicals' aren't checked.", "On 16 measured polarisabilities (of hydrides, halides, three metallocenes and OsO4), ωB97M-V is off by a mean of 0.31 Å³ (3.6%), which passes the limit of 6% that was set beforehand, as do its trends. It had no case like this one, so this counts as unchecked."], "vertical_ionisation_energy_eV": {"ωB97M-V": 8.75, "PBE0-D3(BJ)": 8.35, "r²SCAN-D4": 8.07, "B2GP-PLYP-D3(BJ)": 8.76}, "Hartree–Fock_orbitals_[binding_eV,kinetic_eV,electrons]": [[10.1, 41.7, 2, "moved to the ionisation energy"], [10.4, 40.2, 2], [12.2, 24.4, 2], [12.6, 25.0, 4], [12.6, 30.2, 2], [13.4, 30.8, 2], [13.9, 28.5, 2], [14.2, 23.5, 2], [14.3, 33.0, 4], [15.0, 27.3, 4], [16.1, 25.1, 2], [16.6, 32.7, 4], [17.3, 27.1, 4], [17.7, 27.2, 2], [19.4, 28.4, 2], [23.0, 38.7, 2], [23.8, 33.8, 2], [26.2, 36.9, 4], [29.2, 14.7, 2], [29.8, 14.9, 2], [32.9, 45.3, 4], [306.4, 436.0, 8], [423.5, 601.9, 4]], "BEB_cross_section_Å²": {"10 eV": 0.192, "12 eV": 0.68, "15 eV": 2.55, "20 eV": 7.68, "30 eV": 15.5, "50 eV": 22.1, "70 eV": 23.6, "100 eV": 23.0, "200 eV": 18.2, "500 eV": 10.6, "1000 eV": 6.43}, "its_peak": {"eV": 75, "Å²": 23.7}, "BEB_rate_coefficient_for_Maxwellian_electrons_m³_per_s": {"kT = 2 eV": {"value": 4.7e-16, "with_the_methods'_highest_and_lowest_ionisation_energies": [4.7e-16, 6e-16]}, "kT = 3 eV": {"value": 3.9e-15, "with_the_methods'_highest_and_lowest_ionisation_energies": [3.9e-15, 4.5e-15]}, "kT = 5 eV": {"value": 2.7e-14, "with_the_methods'_highest_and_lowest_ionisation_energies": [2.7e-14, 2.9e-14]}, "kT = 10 eV": {"value": 1.5e-13, "with_the_methods'_highest_and_lowest_ionisation_energies": [1.5e-13, 1.6e-13]}}, "on_G₀W₀'s_levels": {"G₀W₀_levels_[binding_eV,kinetic_eV,electrons,make-up]": [[9.0, 42.9, 2, "70% N 2p"], [9.3, 41.1, 2, "63% N 2p"], [11.4, 24.7, 2, "98% Cl 3p"], [11.7, 30.7, 2, "66% Cl 3p"], [11.8, 25.2, 4, "90% Cl 3p"], [12.6, 31.7, 2, "26% C 2p, 23% Cl 3p"], [13.1, 29.0, 2, "32% Cl 3p, 23% C 2p"], [13.4, 24.9, 2, "64% Cl 3p"], [13.4, 32.7, 4, "50% C 2p, 32% H 1s"], [14.2, 27.9, 4, "57% C 2p, 36% H 1s"], [15.1, 26.5, 2, "37% C 2p, 23% Cl 3p"], [15.5, 32.8, 4, "48% C 2p, 25% N 2p"], [15.9, 27.5, 4, "44% C 2p, 21% N 2p"], [16.4, 28.0, 2, "42% C 2p, 27% N 2p"], [17.8, 30.0, 2, "24% C 2p, 20% N 2p"], [20.5, 39.8, 2, "32% H 1s, 25% C 2s"], [21.1, 33.1, 2, "23% H 1s, 23% C 2s"], [23.2, 38.1, 4, "48% C 2s, 30% H 1s"], [24.6, 14.8, 2, "87% Cl 3s"], [25.1, 15.7, 2, "76% Cl 3s"], [28.1, 45.5, 4, "44% N 2s, 22% C 2s"], [280.3, 435.5, 8, "99% C 1s", "DFT's"], [392.4, 601.4, 4, "100% N 1s", "DFT's"]], "BEB_cross_section_Å²": {"10 eV": 0.232, "12 eV": 0.925, "15 eV": 3.64, "20 eV": 9.72, "30 eV": 18.4, "50 eV": 25.4, "70 eV": 26.8, "100 eV": 25.8, "200 eV": 20.2, "500 eV": 11.7, "1000 eV": 7.04}, "its_peak": {"eV": 72, "Å²": 26.8}, "BEB_rate_coefficient_for_Maxwellian_electrons_m³_per_s": {"kT = 2 eV": 6.3e-16, "kT = 3 eV": 5.2e-15, "kT = 5 eV": 3.5e-14, "kT = 10 eV": 1.8e-13}, "agreement": "Its first level, at 9.02 eV, is 3% above ωB97M-V's vertical ionisation energy. Its peak is 13% above that on Hartree–Fock's levels, and its rate at kT = 3 eV is 32% above theirs."}, "in_ωB97M-V": {"dipole_moment_D": 2.39, "mean_polarisability_Å³": 18.5}, "atoms_in_ωB97X-D3(BJ)_Å": "Ge 0.000 0.000 0.000; Cl -1.975 0.844 0.029; Cl 1.328 1.636 -0.417; C 0.819 0.179 2.686; N 0.482 -0.711 1.586; C -0.285 -1.879 2.004; H -0.077 0.569 3.206; H 1.431 -0.366 3.426; H 1.410 1.032 2.324; H -0.519 -2.512 1.135; H -1.236 -1.606 2.501; H 0.311 -2.479 2.714; C -0.610 -1.026 -2.551; N 0.041 -1.276 -1.274; C 1.309 -1.986 -1.402; H 0.015 -0.418 -3.233; H -0.822 -1.987 -3.050; H -1.567 -0.507 -2.400; H 1.136 -2.975 -1.859; H 2.037 -1.440 -2.033; H 1.760 -2.141 -0.412", "run_times": ["ωB97X-D3(BJ) relaxations of a neutral species, with its vibrations, and its single points in four functionals and with spin–orbit coupling, and its ions at that structure, its Hartree–Fock orbitals and its dipole in small fields, in PySCF (21 atoms): 2,455 s on 8 vCPUs (AMD EPYC).", "ωB97X-D3(BJ) single points of a neutral and its cation, with the neutral's Hartree–Fock orbitals and G0W0 levels, in PySCF (21 atoms): 300 s on 8 vCPUs (Intel Xeon)."]}